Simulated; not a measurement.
{"reaction": "[Ni(C₃H₂O₄)(H₂O)₄] + C₃H₂O₄²⁻ ⇌ [Ni(C₃H₂O₄)₂(H₂O)₂]²⁻ + 2 H₂O", "what": "Binding of C₃H₂O₄²⁻, to give Ni(II) with 2 × malonate, at a net charge of −2", "ligand": {"name": "malonate", "as_a_neutral_molecule": "C₃H₄O₄", "SMILES_without_its_movable_protons,_and_with_its_donors_numbered": "[O-:1]C(=[O:2])CC([O-:3])=[O:4]"}, "about": "An equilibrium in water at 25 °C and infinite dilution, of the sort that decides what wet etches, cleans and polishes dissolve and keep in solution. A complex here has one central atom, and is given in its lowest form found, with whatever number of bound waters that has. Ions and ligands are crossed to fill series, so many of these species would really precipitate, polymerise or react further, or form too slowly to be seen, and none of that is considered.", "series": ["Binding of C₃H₂O₄²⁻, to give M(II) with 2 × malonate, at a net charge of −2", "Binding of L, with a charge of −2, to give Ni(II) with 2 × L, at a net charge of −2", "Binding of C₃H₂O₄²⁻, to give Ni(II) with n × malonate, at a net charge of +2 − 2n"], "method": {"solvent": "There are two models of the water, both inside a continuum. The fuller one gives each solute 12 explicit outer waters, beyond any that are bound to its centre. The other has no outer waters. The continuum has no hydrogen bonds, and hydrates small or highly charged ions too weakly, so without outer waters a reaction that neutralises charge is often too favourable by many powers of ten.", "structures": "The learned potential OrbMol-v2, with a cheap continuum and corrections from DFT, searched the number of bound waters, the donors, the protons' places, the shape and the conformation. The lowest forms were then relaxed in B3LYP-D4 by PySCF, in C-PCM water with SMD's radii, with def2-SVP on H to F, def2-TZVP on heavier atoms (less the main groups' f functions), and diffuse functions on N, chalcogens and halogens. They were ranked by their free energy in ωB97M-V, the main method, less 8 kJ/mol for each bound water, which is our estimate of its gain from outer waters. The lowest was given outer waters, as were any close second and any likely form with one or two more bound waters, which may last only among outer ones. The lowest of those was then taken, by that method and the potential's vibrations, or by DFT's own where those were in doubt. It's used in every method. The model with no outer waters uses the form from which that cluster was begun, which needn't be its own lowest. Except under its clusters, a species is described below as it is with no outer waters.", "outer_waters": "The learned potential searched about 250 arrangements of the outer waters on that form, and B3LYP-D4 relaxed the whole of the likeliest cluster in which the solute keeps its protons and ligands. Its vibrations are from one-sided differences of DFT's forces, less the potential's estimate of their anharmonic error. A solute X has the chemical potential of X(H₂O)₁₂, less that of (H₂O)₁₂ at a twelfth of the liquid's concentration. One minimum so stands for the liquid's many arrangements. Bound waters may come off as it relaxes, which leaves more than 12 outer ones, and those further ones are subtracted at water's own chemical potential. The solute's conformation isn't searched again among the waters, so it may keep an inner hydrogen bond that they would really open. A free ligand, or an ion with only water's ligands, usually has the mean of two or three independent searches. Any CCSD(T) value with outer waters is ωB97M-V's, plus what CCSD(T) changes in the reaction without them, in which each proton is for this counted as H₃O⁺ less H₂O. There is none if a species has another form among the waters.", "free_energies": "All methods share the terms for nuclear motion: a rigid rotor with B3LYP-D4's unscaled harmonic vibrations, from differences of its forces, with Grimme's free-rotor entropy for modes under about 100 cm⁻¹. Small imaginary wavenumbers, which waters' nearly free turns often give, count as real. The terms include the spin's multiplicity and the symmetry number, which for a complex and its clusters is that of its donors on the nearest ideal polyhedron, halved if it's chiral and its ligand isn't. A linear complex has the whole molecule's, if that is larger. Other forms, conformers and orbital degeneracy aren't counted. Solutes are at 1 mol/L, and water is the pure liquid.", "stand_ins": "So it searched again, with a closed-shell element standing in for the centre, for the forms and outer waters of [Ni(C₃H₂O₄)₂(H₂O)₂]²⁻. DFT relaxed both results with the real element, and the second was taken if it was clearly lower or a new form.", "energies": "Final energies are single points by PySCF, in the def2-TZVPD basis with density fitting, in SMD's continuum of water at 25 °C, with SMD18's radii for Br and I and at least 2 Å for each metal. Elements past Kr have def2's scalar-relativistic core potentials, and there is no other relativity, no spin–orbit coupling and no counterpoise correction. The second continuum is C-PCM, with 1.2 times the van der Waals radii (1.32 Å for H, and at least 2.4 Å for metals) and no surface tensions. The values in a vacuum are on the same structures. There most ions with two or more negative charges don't bind their last electrons, which only the basis holds in. Open shells are unrestricted. Several fillings of the centre's open shell were tried where its levels lie close. ", "water": "With outer waters, a water molecule's chemical potential is the step from (H₂O)₁₂ to (H₂O)₁₃, by the means of about 16 searches of each. Without them, it's that of one molecule in the continuum, at 55.34 mol/L.", "properties": "Charges, spins and Wiberg's bond orders are of ωB97M-V's orbitals in SMD, in intrinsic atomic orbitals that are built on the free atoms' Hartree–Fock orbitals. The frontier levels are that calculation's too, where the lowest empty one is often a diffuse state, and the dipole is about the centre of mass.", "tests": "Of 464 species that were searched again with twice the starts, 13 came out over 14 kJ/mol lower with outer waters, which is 2.5 powers of ten in a constant, and 13 as much higher. The largest fall was 25 kJ/mol. Of 925 searches of outer waters on ions that had several, 1 ended over 25 kJ/mol above their middle one, or the lower of two. Such a stray is left out, but wouldn't be noticed in a complex with a ligand, which nearly always has only one. In 189 reactions with no outer waters, ωB97M-V/def2-QZVPPD was 2.9 kJ/mol from the main method on average (4.2% of their free energies' mean size). In 189 reactions with no outer waters, ωB97M-V by Psi4 was 0.9 kJ/mol from the main method on average (1.3% of their free energies' mean size).", "runs": "The runs below include those on rival forms, whose warnings needn't apply to the forms that are used."}, "results": [{"model": "with 12 outer waters", "equation": "[Ni(C₃H₂O₄)(H₂O)₄] + C₃H₂O₄²⁻ ⇌ [Ni(C₃H₂O₄)₂(H₂O)₂]²⁻ + 2 H₂O", "known_error": "Against 553 binding constants that were measured, or follow from measured constants, ωB97M-V's values with 12 outer waters were 2.5 powers of ten off on average (50% of their mean size), with a mean error of +1.8. The other methods' average misses were: PBE0-D3(BJ) 3.3, r²SCAN-D4 2.9, CCSD(T) 2.5 (on 131). Between like-charged cases that differ only in the ion or the ligand, the 2741 changes were off by 67% of their measured mean size, and 92% of the 1754 of a power of ten or more had the right sign. Within one oxidation state, the 2708 changes were off by 67% of their measured mean size, and 92% of the 1736 of a power of ten or more had the right sign. The check of ωB97M-V, whose marks were 2 powers of ten, 50% and 85%, was missed. For the 172 with a ligand that we class, like this one, as binding by two donors, the mean error was +2.3, with a standard deviation of 1.8. For the 9 with this case's charges, the mean error was +1.2, with a standard deviation of 2.5. For the 43 with this ion, the mean error was +3.4, with a standard deviation of 2.5. For the 6 with this ligand, the mean error was +1.2, with a standard deviation of 2.1.", "scatter": "Independent searches of one solute's outer waters scatter by about 6 kJ/mol, which here is a standard deviation of about 1.5 in the value.", "log₁₀ K of binding": {"ωB97M-V": 2.8, "PBE0-D3(BJ)": 3.5, "r²SCAN-D4": 2.7}, "agreement": "The 3 methods agree in sign, and span 0.8, or 29% of ωB97M-V's value. They share the structures and the model of the water, whose errors aren't in that spread."}, {"model": "with no outer waters", "equation": "[Ni(C₃H₂O₄)(H₂O)₄] + C₃H₂O₄²⁻ ⇌ [Ni(C₃H₂O₄)₂(H₂O)₂]²⁻ + 2 H₂O", "known_error": "Against 553 binding constants that were measured, or follow from measured constants, ωB97M-V's values with no outer waters were 9.3 powers of ten off on average (185% of their mean size), with a mean error of +9.3. The other methods' average misses were: PBE0-D3(BJ) 10.0, r²SCAN-D4 10.1, LC-ωPBE-D3(BJ) 10.4, CCSD(T) 9.1 (on 188). Between like-charged cases that differ only in the ion or the ligand, the 2741 changes were off by 121% of their measured mean size, and 93% of the 1754 of a power of ten or more had the right sign. Within one oxidation state, the 2708 changes were off by 120% of their measured mean size, and 93% of the 1736 of a power of ten or more had the right sign. The check of ωB97M-V, whose marks were 2 powers of ten, 50% and 85%, was missed. For the 172 with a ligand that we class, like this one, as binding by two donors, the mean error was +9.8, with a standard deviation of 4.6. For the 9 with this case's charges, the mean error was +9.2, with a standard deviation of 4.6. For the 43 with this ion, the mean error was +9.3, with a standard deviation of 5.4. For the 6 with this ligand, the mean error was +11.8, with a standard deviation of 3.9.", "log₁₀ K of binding": {"ωB97M-V": 9.8, "PBE0-D3(BJ)": 9.6, "r²SCAN-D4": 10.1, "LC-ωPBE-D3(BJ)": 10.1}, "agreement": "The 4 methods agree in sign, and span 0.5, or 5% of ωB97M-V's value. They share the structures and the model of the water, whose errors aren't in that spread.", "in_another_continuum": {"ωB97M-V in C-PCM": 13.7}}], "free_energy's_parts_kJ_per_mol": {"ωB97M-V energy in a vacuum": -353.1, "ωB97M-V SMD solvation": 300.9, "B3LYP-D4 nuclear motion, with spin and symmetry": -3.9, "total with no outer waters": -56.1, "ωB97M-V change to the model with outer waters": 40.0, "total with 12 outer waters": -16.1}, "second_search": {"about": "The species were searched again, with twice the starts and other random numbers, and their outer waters once more. The record's other values are the first search's.", "equation": "[Ni(C₃H₂O₄)(H₂O)₄] + C₃H₂O₄²⁻ ⇌ [Ni(C₃H₂O₄)₂(H₂O)₂]²⁻ + 2 H₂O", "ωB97M-V's log₁₀ K of binding": {"with 12 outer waters": 3.5, "with no outer waters": 9.6}, "ωB97M-V_free_energy_above_the_first_search's_form_with_no_outer_waters_kJ_per_mol": {"[Ni(C₃H₂O₄)(H₂O)₄]": -0.1, "C₃H₂O₄²⁻": -1.2, "[Ni(C₃H₂O₄)₂(H₂O)₂]²⁻": 0.2}}, "species": [{"species": "[Ni(C₃H₂O₄)(H₂O)₄]", "spin": "triplet", "spins_tried": ["triplet"], "ωB97M-V_⟨S²⟩": 2.003, "coordination_number": 6, "shape": "octahedral", "opposite_each_other": ["H₂O and H₂O", "H₂O and carboxyl O of C₃H₂O₄", "H₂O and carboxyl O of C₃H₂O₄"], "bonds_to_the_centre": [{"donor": "carboxyl O of C₃H₂O₄", "B3LYP-D4_lengths_Å": [2.011, 2.013], "ωB97M-V_bond_orders": [0.21, 0.21]}, {"donor": "H₂O", "B3LYP-D4_lengths_Å": [2.113, 2.117, 2.122, 2.128], "ωB97M-V_bond_orders": [0.14, 0.15, 0.14, 0.15]}], "ωB97M-V_charges_e": {"Ni": 1.39, "C₃H₂O₄": -1.73, "H₂O, on average": 0.08}, "ωB97M-V_spin_on_the_centre": 1.77, "most_positive_proton": {"on": "O", "ωB97M-V_charge_e": 0.432, "B3LYP-D4_bond_length_Å": 0.971}, "ωB97M-V_levels_eV": {"highest filled": -9.635, "lowest empty": 0.567}, "ωB97M-V_dipole_D": 20.13, "ωB97M-V_SMD_solvation_energy_kJ_per_mol": -269.6, "B3LYP-D4_zero_point_energy_kJ_per_mol": 401.1, "symmetry_number": 2, "searched": {"relaxations by the learned potential": 660, "constitutions ranked by DFT": 85, "forms that DFT began to relax": 9}, "other_forms": [{"form": "[Ni(C₃H₂O₄)(H₂O)₅]", "spin": "triplet", "shape": "octahedral", "donors": {"carboxyl O of C₃H₂O₄": 1, "H₂O": 5}, "free_energy_above_it_with_no_outer_waters_kJ_per_mol": {"ωB97M-V": 23.3, "PBE0-D3(BJ)": 22.7, "r²SCAN-D4": 20.0, "LC-ωPBE-D3(BJ)": 28.5}}], "its_clusters_with_outer_waters": [{"hydrogen_bonds_given_to_the_outer_waters": 8, "hydrogen_bonds_taken_from_them": 7, "ωB97M-V_charge_on_them_e": 0.05, "B3LYP-D4_bonds_to_the_centre_Å": {"carboxyl O of C₃H₂O₄": [2.051, 2.054], "H₂O": [2.094, 2.102, 2.119, 2.121]}, "ωB97M-V_chemical_potential_less_that_with_no_outer_waters_kJ_per_mol": -23.2}]}, {"species": "C₃H₂O₄²⁻", "spin": "singlet", "ωB97M-V_most_negative_donor's_charge_e": -0.79, "ωB97M-V_levels_eV": {"highest filled": -9.178, "lowest empty": 1.145}, "ωB97M-V_dipole_D": 4.65, "ωB97M-V_SMD_solvation_energy_kJ_per_mol": -908.0, "B3LYP-D4_zero_point_energy_kJ_per_mol": 134.9, "symmetry_number": 1, "searched": {"relaxations by the learned potential": 176, "constitutions ranked by DFT": 1, "forms that DFT began to relax": 2}, "its_clusters_with_outer_waters": [{"hydrogen_bonds_given_to_the_outer_waters": 0, "hydrogen_bonds_taken_from_them": 9, "ωB97M-V_charge_on_them_e": -0.65, "ωB97M-V_chemical_potential_less_that_with_no_outer_waters_kJ_per_mol": -29.5}, {"hydrogen_bonds_given_to_the_outer_waters": 0, "hydrogen_bonds_taken_from_them": 9, "ωB97M-V_charge_on_them_e": -0.65, "ωB97M-V_chemical_potential_less_that_with_no_outer_waters_kJ_per_mol": -34.2}, {"hydrogen_bonds_given_to_the_outer_waters": 0, "hydrogen_bonds_taken_from_them": 9, "ωB97M-V_charge_on_them_e": -0.63, "ωB97M-V_chemical_potential_less_that_with_no_outer_waters_kJ_per_mol": -34.3}]}, {"species": "[Ni(C₃H₂O₄)₂(H₂O)₂]²⁻", "spin": "triplet", "spins_tried": ["triplet", "singlet"], "ωB97M-V_⟨S²⟩": 2.003, "coordination_number": 6, "shape": "octahedral", "opposite_each_other": ["H₂O and carboxyl O of C₃H₂O₄", "H₂O and carboxyl O of C₃H₂O₄", "carboxyl O of C₃H₂O₄ and carboxyl O of C₃H₂O₄"], "bonds_to_the_centre": [{"donor": "carboxyl O of C₃H₂O₄", "B3LYP-D4_lengths_Å": [2.04, 2.042, 2.042, 2.045], "ωB97M-V_bond_orders": [0.19, 0.19, 0.19, 0.19]}, {"donor": "H₂O", "B3LYP-D4_lengths_Å": [2.16, 2.166], "ωB97M-V_bond_orders": [0.13, 0.13]}], "ωB97M-V_charges_e": {"Ni": 1.37, "C₃H₂O₄, on average": -1.76, "H₂O, on average": 0.07}, "ωB97M-V_spin_on_the_centre": 1.76, "most_positive_proton": {"on": "O", "ωB97M-V_charge_e": 0.427, "B3LYP-D4_bond_length_Å": 0.971}, "ωB97M-V_levels_eV": {"highest filled": -9.24, "lowest empty": 0.787}, "ωB97M-V_dipole_D": 12.01, "ωB97M-V_SMD_solvation_energy_kJ_per_mol": -815.1, "B3LYP-D4_zero_point_energy_kJ_per_mol": 413.1, "symmetry_number": 1.0, "searched": {"relaxations by the learned potential": 3640, "constitutions ranked by DFT": 326, "forms that DFT began to relax": 65}, "other_forms": [{"form": "[Ni(C₃H₂O₄)₂(H₂O)₃]²⁻", "spin": "triplet", "shape": "octahedral", "donors": {"carboxyl O of C₃H₂O₄": 3, "H₂O": 3}, "free_energy_above_it_with_no_outer_waters_kJ_per_mol": {"ωB97M-V": 24.0, "PBE0-D3(BJ)": 21.9, "r²SCAN-D4": 19.0, "LC-ωPBE-D3(BJ)": 28.5}}, {"form": "[Ni(C₃H₂O₄)₂]²⁻", "spin": "singlet", "shape": "square planar", "donors": {"carboxyl O of C₃H₂O₄": 4}, "free_energy_above_it_with_no_outer_waters_kJ_per_mol": {"ωB97M-V": 70.0, "PBE0-D3(BJ)": 59.9, "r²SCAN-D4": 50.4, "LC-ωPBE-D3(BJ)": 38.9}}], "B3LYP-D4_harmonic_wavenumbers_cm⁻¹": "32 35 40 67 76 84 88 94 100 128 135 145 152 168 180 188 213 230 248 287 291 312 316 418 426 438 443 447 448 525 535 568 571 657 658 716 718 825 825 951 953 965 967 973 974 1161 1162 1285 1286 1363 1364 1402 1403 1442 1452 1576 1583 1584 1588 1591 1610 3061 3062 3157 3157 3754 3756 3830 3830", "B3LYP-D4_atoms_Å": "Ni 0.000 0.000 0.000; O -1.956 -0.342 -0.490; C -2.751 -1.071 0.192; O -3.958 -1.223 -0.098; C -2.189 -1.818 1.404; C -1.423 -0.953 2.408; O -0.462 -0.231 1.973; O -1.748 -1.004 3.614; H -2.998 -2.350 1.917; H -1.474 -2.561 1.014; O 0.544 0.424 -1.922; C 0.595 -0.437 -2.865; O 1.005 -0.167 -4.015; C 0.102 -1.857 -2.577; C 0.719 -2.532 -1.349; O 0.671 -1.915 -0.233; O 1.221 -3.669 -1.481; H 0.257 -2.486 -3.460; H -0.981 -1.783 -2.387; O -0.451 2.098 0.244; O 2.015 0.514 0.607; H -0.619 2.517 -0.616; H 2.044 1.397 1.008; H 2.576 0.584 -0.182; H -1.274 2.220 0.744", "its_clusters_with_outer_waters": [{"hydrogen_bonds_given_to_the_outer_waters": 4, "hydrogen_bonds_taken_from_them": 10, "ωB97M-V_charge_on_them_e": -0.43, "B3LYP-D4_bonds_to_the_centre_Å": {"carboxyl O of C₃H₂O₄": [2.046, 2.057, 2.061, 2.066], "H₂O": [2.096, 2.151]}, "ωB97M-V_chemical_potential_less_that_with_no_outer_waters_kJ_per_mol": -33.9}], "the_first_cluster's_B3LYP-D4_atoms_Å": "Ni 0.000 0.000 0.000; O -1.919 -0.177 -0.746; C -2.845 -0.900 -0.263; O -4.024 -0.881 -0.699; C -2.518 -1.872 0.862; C -1.721 -1.329 2.040; O -0.808 -0.470 1.837; O -1.969 -1.788 3.184; H -3.435 -2.342 1.229; H -1.891 -2.665 0.419; O 0.779 0.433 -1.854; C 0.843 -0.391 -2.829; O 1.435 -0.120 -3.897; C 0.145 -1.739 -2.686; C 0.521 -2.551 -1.444; O 0.459 -1.970 -0.305; O 0.840 -3.747 -1.583; H 0.318 -2.344 -3.582; H -0.934 -1.530 -2.611; O -0.250 2.060 0.290; O 1.925 0.338 0.897; H -0.812 2.563 -0.351; H 2.391 0.978 0.312; H 2.528 -0.447 0.968; H -0.460 2.392 1.194; O -2.297 1.249 -3.044; H -3.273 1.174 -3.123; H -2.108 0.681 -2.257; O 2.879 1.981 -1.137; H 2.109 1.536 -1.570; H 2.605 2.903 -1.025; O 1.626 -1.833 -6.014; H 1.549 -1.222 -5.238; H 2.140 -1.336 -6.668; O 0.541 -2.179 4.313; H 0.937 -1.289 4.269; H -0.392 -2.024 4.037; O 3.561 -1.820 1.197; H 4.167 -1.694 1.942; H 2.865 -2.448 1.527; O 0.921 0.670 3.525; H 0.184 0.204 3.054; H 1.574 0.729 2.800; O -5.014 0.648 -2.725; H -4.661 0.114 -1.967; H -5.510 1.370 -2.312; O -1.705 3.439 -1.562; H -1.938 2.706 -2.193; H -1.110 4.021 -2.057; O -3.957 -3.607 3.690; H -3.240 -2.955 3.494; H -3.766 -3.918 4.586; O 1.406 -3.319 1.880; H 1.070 -2.910 2.709; H 0.943 -2.865 1.134; O -0.608 2.895 2.893; H 0.001 2.206 3.254; H -0.164 3.740 3.060; O -6.095 -2.347 0.339; H -5.338 -1.829 -0.029; H -6.838 -2.143 -0.248"}], "run_times": ["a search by a learned potential (OrbMol-v2, with a cheap continuum), with single points by B3LYP-D4 in C-PCM water in PySCF, 7 runs (9 to 31 atoms): 65 to 2,092 s each on 16 vCPUs (AMD EPYC, Intel Xeon).", "relaxation of the likeliest forms by B3LYP-D4 in C-PCM water, in PySCF, 18 runs (25 to 31 atoms): 256 to 3,016 s each on 16 vCPUs (AMD EPYC, Intel Xeon).", "a search by a learned potential (OrbMol-v2, with a cheap continuum), with single points and forces by B3LYP-D4 in C-PCM water in PySCF, 11 runs (25 to 31 atoms): 891 to 3,327 s each on 16 vCPUs (AMD EPYC, Intel Xeon).", "a search by a learned potential (OrbMol-v2, with a cheap continuum), with single points by B3LYP-D4 in C-PCM water in PySCF, 2 runs (3 to 9 atoms): 18 to 68 s each on 8 vCPUs (AMD EPYC).", "relaxation of the likeliest forms by B3LYP-D4 in C-PCM water, in PySCF, 3 runs (3 to 9 atoms): 17 to 71 s each on 4 vCPUs (AMD EPYC).", "vibrations by B3LYP-D4 in C-PCM water, in PySCF, 3 runs (3 to 9 atoms): 5 to 140 s each on 4 vCPUs (AMD EPYC).", "def2-TZVPD single points in PySCF, in four functionals in SMD water, and in ωB97M-V also in C-PCM and a vacuum, 9 runs (3 to 22 atoms): 11 to 1,751 s each on 4 vCPUs (AMD EPYC, Intel Xeon).", "def2-TZVPD single points in PySCF, in four functionals in SMD water, and in ωB97M-V also in C-PCM and a vacuum, 28 runs (19 to 31 atoms): 547 to 2,824 s each on 8 vCPUs (AMD EPYC, Intel Xeon).", "vibrations by B3LYP-D4 in C-PCM water, in PySCF, 6 runs (19 to 25 atoms): 515 to 1,321 s each on 16 vCPUs (AMD EPYC, Intel Xeon).", "a search of outer waters by a learned potential (OrbMol-v2, with a cheap continuum), 9 runs (45 to 64 atoms): 672 to 1,557 s each on 32 vCPUs (AMD EPYC, Intel Xeon).", "relaxation with outer waters by B3LYP-D4 in C-PCM water, in PySCF, 8 runs (58 to 64 atoms): 1,046 to 3,748 s each on 32 vCPUs (AMD EPYC, Intel Xeon).", "vibrations with outer waters by B3LYP-D4 in C-PCM water, in PySCF, 24 runs (45 to 61 atoms): 1,426 to 4,649 s each on 32 vCPUs (AMD EPYC, Intel Xeon).", "def2-TZVPD single points in PySCF, in three functionals in SMD water, 4 runs (58 to 61 atoms): 1,267 to 2,197 s each on 32 vCPUs (AMD EPYC).", "relaxation with outer waters by B3LYP-D4 in C-PCM water, in PySCF, 4 runs (45 atoms): 413 to 1,092 s each on 16 vCPUs (AMD EPYC, Intel Xeon).", "def2-TZVPD single points in PySCF, in three functionals in SMD water, 4 runs (45 atoms): 601 to 810 s each on 16 vCPUs (AMD EPYC, Intel Xeon).", "a search by a learned potential (OrbMol-v2, with a cheap continuum and a closed-shell stand-in for the centre), with single points by B3LYP-D4 in C-PCM water in PySCF, 4 runs (28 to 31 atoms): 1,266 to 2,722 s each on 16 vCPUs (AMD EPYC, Intel Xeon).", "a search by a learned potential (OrbMol-v2, with a cheap continuum and a closed-shell stand-in for the centre), with single points and forces by B3LYP-D4 in C-PCM water in PySCF, 6 runs (28 to 31 atoms): 1,671 to 3,896 s each on 16 vCPUs (AMD EPYC, Intel Xeon).", "relaxation of the likeliest forms by B3LYP-D4 in C-PCM water, in PySCF, 3 runs (22 atoms): 602 to 756 s each on 8 vCPUs (AMD EPYC).", "vibrations by B3LYP-D4 in C-PCM water, in PySCF, 4 runs (25 to 28 atoms): 865 to 1,519 s each on 32 vCPUs (AMD EPYC, Intel Xeon).", "a search of outer waters by a learned potential (OrbMol-v2, with a cheap continuum), with a closed-shell stand-in for the centre, 3 runs (61 to 64 atoms): 1,767 to 3,549 s each on 32 vCPUs (AMD EPYC).", "def2-TZVPD single points in PySCF, in three functionals in SMD water (64 atoms): 1,589 s on 60 vCPUs (Intel Xeon)."]}